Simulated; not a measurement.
{"formula": "Tl2BeF4", "space_group": "Pnma", "property": "electronic permittivity and Born charges", "method": {"name": "HSE06 perturbation theory, with the ions held, on the structure from r²SCAN", "program": "dft", "known_error": "In our tests of HSE06 on 19 crystals without moments, the electronic permittivity was typically 2% from the measured one, and at worst 35% too low."}, "notes": ["The indices and the reflectance, at normal incidence, hold well below the gap and above the vibrations, and the polarisability is by Clausius and Mossotti's relation. A single permittivity is a mean over directions, and the single index and the reflectance follow from the mean electronic permittivity. The principal indices are listed lowest first, and the birefringence is their spread.", "Tensors have x along a and y in the plane of a and b, and a Born tensor is that of the atom at its site's listed position, with a row for each direction of the field. An element's sites are numbered in the structure's order.", "The structure's stability wasn't tested in HSE06.", "The values leave out spin–orbit coupling.", "The remaining notes are on the crystal's structure and ground state.", "Without spin–orbit coupling, the gap in r²SCAN of a halide of Tl or Pb is typically about 10% too narrow.", "With spin–orbit coupling a gap in r²SCAN is usually too narrow, so it needn't be nearer the real one than the gap without."], "values": {"electronic_permittivity": 2.95, "refractive_index": 1.72, "principal_refractive_indices": [1.715, 1.719, 1.722], "birefringence": 0.007, "reflectance_below_the_gap": 0.07, "electronic_polarisability_Å3_per_formula_unit": 10.8, "electronic_permittivity_tensor": [[2.95, 0, 0], [0, 2.96, 0], [0, 0, 2.94]], "born_charges_e": [{"site": "Tl1", "mean": 1.75, "tensor": [[1.93, 0, 0.01], [0, 1.59, 0], [-0.02, 0, 1.73]]}, {"site": "Tl2", "mean": 1.75, "tensor": [[1.72, 0, 0.01], [0, 1.87, 0], [0, 0, 1.67]]}, {"site": "Be", "mean": 1.98, "tensor": [[1.93, 0, -0.01], [0, 2.03, 0], [0.04, 0, 1.97]]}, {"site": "F1", "mean": -1.39, "tensor": [[-1.27, 0, 0.03], [0, -1.38, 0], [0, 0, -1.53]]}, {"site": "F2", "mean": -1.32, "tensor": [[-1.57, 0, 0.05], [0, -1.18, 0], [0.03, 0, -1.22]]}, {"site": "F3", "mean": -1.38, "tensor": [[-1.37, -0.06, 0.06], [-0.03, -1.47, 0.17], [0.04, 0.17, -1.3]]}]}, "structure": {"cell": {"a": 7.705, "b": 5.772, "c": 10.292}, "sites": [["Tl", "4c", 0.0154, 0.25, 0.1895], ["Tl", "4c", 0.3345, 0.25, 0.9085], ["Be", "4c", 0.2576, 0.25, 0.5794], ["F", "4c", 0.2009, 0.25, 0.4335], ["F", "4c", 0.4571, 0.25, 0.5927], ["F", "8d", 0.1789, 0.0295, 0.6429]], "relaxed_in": "r²SCAN", "starting_structure": "a measured one from the Crystallography Open Database"}, "ground_state": {"method": "r²SCAN", "program": "dft", "energy_above_hull_meV_per_atom": 0, "magnetic_order": "none"}, "run_times": {"this_property": ["HSE06 single point (28 atoms, 8 k-points): 21 s on 16 vCPUs (AMD EPYC).", "HSE06 DFPT permittivity and Born charges with their ground state (28 atoms, 8 k-points, further k-points of its own for the field's response): 63 s on 16 vCPUs (AMD EPYC).", "Together these used 22 vCPU-minutes."]}}